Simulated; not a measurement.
{"formula": "Mn2Fe7", "space_group": "P-3m1", "property": "band gap", "method": {"name": "HSE06, without phonons or spin–orbit coupling", "program": "dft", "known_error": "In our tests HSE06 closed several narrow gaps, of up to 0.3 eV, and an optical one of 0.75 eV. A zero can also be false where the real crystal has a lower symmetry."}, "notes": ["The remaining notes are on the crystal's structure and ground state.", "r²SCAN puts the magnetic metals Cr, Fe and Co too low in energy beside many of their compounds, so one that has been made can seem unstable, most of all where that element is among its competing phases.", "r²SCAN can give a metal moments that are too large, or that the real one lacks, and can choose the wrong order."], "values": {"band_gap_eV": 0.0}, "structure": {"cell": {"a": 4.139, "c": 7.588}, "sites": [["Mn", "2d", "1/3", "2/3", 0.2283], ["Fe", "1a", 0, 0, 0], ["Fe", "2c", 0, 0, 0.3386], ["Fe", "2d", "1/3", "2/3", 0.5652], ["Fe", "2d", "1/3", "2/3", 0.8929]], "relaxed_in": "r²SCAN", "starting_structure": "a calculated one from the Open Quantum Materials Database"}, "ground_state": {"method": "r²SCAN", "program": "dft", "energy_above_hull_meV_per_atom": 104, "band_gap_eV": 0.0, "magnetic_order": "ferromagnetic"}, "repeats": [{"of": "relaxation and ground state", "report": ["It gave no result. It was stopped before it finished."], "run_times": {"this_calculation": ["The learned potential PET-OMat, finite-difference Hessian to precondition DFT's relaxation, 7 runs: from 7 s (9 atoms) to 16 s (36 atoms) on 4 vCPUs, summing to 83 s."]}}], "notes_on_the_results": {"notes": ["Neither spin has a gap at the Fermi level in HSE06."]}, "run_times": {"this_property": ["HSE06 single point with band energies (9 atoms, 196 k-points, bands at 10 k-points, spin-polarised): 9.6 min on 16 vCPUs (AMD EPYC).", "HSE06 single point (9 atoms, 196 k-points, spin-polarised): 3.6 min on 16 vCPUs (AMD EPYC).", "Together these used 3.5 vCPU-hours."]}}